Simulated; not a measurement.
{"conductor": "TiSi2 (C54)", "space_group": "Fddd (70)", "shape": "a free-standing wire along [010]", "atoms_in_the_bare_cut's_repeat": "Ti10Si20", "nominal_diameter_nm_at_r²SCAN's_lattice": 0.81, "series": ["The wires of TiSi2 (C54) along [010]", "Conductors' bare wires of about 0.8 nm in diameter"], "about": "The ballistic conductance counts the channels that are open along the current, with the atoms at rest. It's the most that this perfect periodic structure could pass, with ideal contacts, and isn't a resistivity: a real line conducts far less once it's longer than a mean free path, and roughness can scatter its surface's states most.", "method": "Plane-wave PAW DFT in VASP, in r²SCAN, PBEsol and RPBE, at 450 eV, with the datasets Si and Ti_pv, about 11 Å of vacuum and no dipole correction. The structure is r²SCAN's, and in PBEsol and RPBE it's scaled evenly to that method's own bulk volume, without being relaxed again. The self-consistent run, which gives the work function, has a Gaussian smearing of 0.06 eV, and k-points that span 60 Å or more. In its fixed potential we took the bands and their slopes at 24 k-points in r²SCAN, on a mesh that is 3 times as fine near the Fermi level. Our own script then continued each level linearly across its cell of that mesh, found the chemical potential at 300 K, and averaged the number of open channels over the electrons' energies. The bulk's values are calculated likewise, along the same direction. The nominal diameter and cross-section are those of a cylinder that holds the conductor's atoms at the bulk's mean volume for an atom. The excess energy is at 0 K, over as much of the bulk crystal as its atoms make. 1 fΩ m² is 10⁻¹⁵ Ω m², and one quantum is 77.5 µS.", "structure_found_by": "Of the round cuts of about this diameter through the crystal, we took the one that breaks the fewest bonds for its girth and keeps near the formula, by a count of bonds and not by DFT. It keeps r²SCAN's bulk lattice along its axis, in the shortest repeat. PBEsol relaxed all its atoms, both as cut and from a shaken start with no symmetry. The shaken one ended no lower, to within 9 meV, so r²SCAN then relaxed the other. Longer repeats and other packings weren't searched, so it needn't be the lowest form, and a real wire might reconstruct or break up. r²SCAN's relaxation has 0.1 eV of smearing, and k-points that span 40 Å or more. With those it also tried a start with parallel moments and one with mixed signs. The cell is 0.051 eV lower with moments, so it was relaxed again with them, and the other methods start from those. Each method's final run also started from larger moments, whose state is taken, with no further relaxation, if it's over 3 meV lower. r²SCAN was also searched again with its final run's settings, from parallel and mixed moments, and the lowest settled state is taken if it's over 3 meV lower, in that method alone and with no further relaxation. Another magnetic order may be lower still.", "tests": "Our sums gave free electrons' exact conductance within 1% in one, two and three dimensions, but they can miscount at a node or a small gap, usually upwards, unless the mesh there is very fine. Several metals' bulk conductances are within about 1% of those that a second code, our DFT code, gave by another method, and CoSi's and CuAl2's within 3%. A finer mesh moved most tested bulks' by at most about 1%. In six wires, of Cu, Ru, Mo, NiAl, CoSi and NbAs, a cutoff of 600 eV, 5 Å more vacuum or denser k-points in the self-consistent run moved r²SCAN's conductance by at most 1.3%, its excess energy by 0.2% and its work function by 0.09 eV (2%). Two other settings matter more. ", "lab_check": "The conductance hasn't been checked against measurements. The work functions missed our check, on 24 clean faces of ten elements, in films of 1.5 nm or more, against Derry, Kern and Worth's recommended values (as arXiv:1902.07811 quotes them). On average r²SCAN's were 0.28 eV (5.9%) off, PBEsol's 0.20 eV (4.2%) and RPBE's 0.41 eV (8.7%), mostly too low, where our mark was 5%. Their changes between faces were 38 to 43% off, against a mark of 35%, though about 89% had the right sign.", "doubts": ["Some of these results are doubtful; see the notes after them."], "results": {"r²SCAN": {"ballistic_conductance_along": {"[010]": {"in_quanta_of_2e2_over_h": 1.42, "per_area_of_the_cross_section_per_fOhm_m2": 0.216, "the_bulk's_per_fOhm_m2": 0.594, "over_the_bulk's": 0.363, "quanta_with_the_chemical_potential_shifted_by_eV": {"-0.2": 1.68, "-0.1": 1.63, "+0.1": 1.66, "+0.2": 2.19}, "percent_in_the_up_spin": 33, "conductivity_over_the_bulk's_if_all_states_had_one_lifetime": 0.161}}, "density_of_states_at_the_chemical_potential_per_eV_and_atom_of_the_conductor": 0.298, "the_bulk's_density_of_states": 0.356, "work_function_eV": 3.91, "excess_energy_eV_per_atom": 0.822, "excess_energy_per_nominal_surface_J_m2": 1.9, "moments_in_the_atoms'_spheres_muB": {"least": -0.06, "most": 0.66, "sum": 1.6}}, "PBEsol": {"lengths_scaled_by": 0.9958, "ballistic_conductance_along": {"[010]": {"in_quanta_of_2e2_over_h": 1.83, "per_area_of_the_cross_section_per_fOhm_m2": 0.281, "the_bulk's_per_fOhm_m2": 0.597, "over_the_bulk's": 0.47, "quanta_with_the_chemical_potential_shifted_by_eV": {"-0.2": 2.35, "-0.1": 2.17, "+0.1": 2.89, "+0.2": 2.74}, "percent_in_the_up_spin": 54, "conductivity_over_the_bulk's_if_all_states_had_one_lifetime": 0.142}}, "density_of_states_at_the_chemical_potential_per_eV_and_atom_of_the_conductor": 0.542, "the_bulk's_density_of_states": 0.38, "work_function_eV": 3.89, "excess_energy_eV_per_atom": 0.907, "excess_energy_per_nominal_surface_J_m2": 2.11, "moments_in_the_atoms'_spheres_muB": {"least": 0.0, "most": 0.28, "sum": 0.9}}, "RPBE": {"lengths_scaled_by": 1.0101, "ballistic_conductance_along": {"[010]": {"in_quanta_of_2e2_over_h": 1.54, "per_area_of_the_cross_section_per_fOhm_m2": 0.229, "the_bulk's_per_fOhm_m2": 0.585, "over_the_bulk's": 0.391, "quanta_with_the_chemical_potential_shifted_by_eV": {"-0.2": 2.13, "-0.1": 2.22, "+0.1": 2.51, "+0.2": 2.58}, "percent_in_the_up_spin": 53, "conductivity_over_the_bulk's_if_all_states_had_one_lifetime": 0.132}}, "density_of_states_at_the_chemical_potential_per_eV_and_atom_of_the_conductor": 0.447, "the_bulk's_density_of_states": 0.397, "work_function_eV": 3.77, "excess_energy_eV_per_atom": 0.725, "excess_energy_per_nominal_surface_J_m2": 1.64, "moments_in_the_atoms'_spheres_muB": {"least": 0.0, "most": 0.39, "sum": 1.12}}}, "agreement_on_the_conductance_per_area": {"[010]": {"range_across_methods_as_percent_of_their_mean": 27, "it_is": "below the bulk's in every method"}}, "inside_the_wire": {"about": "In r²SCAN. The shares of the conductance along [010] weigh each state by its projections on the atoms' spheres, which favour d orbitals.", "a_bond_joins_atoms_of_the_ideal_cut_within_A": 3.06, "percent_of_the_bulk's_bonds_lost": 30, "mean_change_in_a_bond's_length_percent": -1.1, "widest_distance_across_between_nuclei_A": 7.5, "percent_of_atoms_that_lost_a_bond": 80, "percent_of_the_conductance_on_those": 87}, "structure_in_r²SCAN": {"repeat_A": [[8.2338, 0.0, 0.0]], "currents'_directions": {"[010]": [1.0, 0.0, 0.0]}, "atoms_A": [["Ti", 4.06, 4.076, 6.93], ["Si", 1.048, 4.103, 6.799], ["Si", 6.806, 4.107, 6.852], ["Ti", 2.115, 5.074, 8.918], ["Si", 5.127, 5.047, 9.049], ["Si", 7.603, 5.043, 8.997], ["Ti", -0.044, 6.385, 6.917], ["Si", 5.648, 6.562, 6.685], ["Si", 2.475, 6.215, 6.526], ["Ti", 6.219, 2.765, 8.931], ["Si", 0.528, 2.588, 9.164], ["Si", 3.7, 2.935, 9.322], ["Ti", -0.135, 1.722, 6.884], ["Si", 5.627, 1.943, 6.548], ["Si", 2.307, 2.206, 7.51], ["Si", 0.59, 5.071, 4.665], ["Si", 3.433, 5.047, 4.589], ["Ti", 6.074, 5.148, 4.722], ["Si", 4.595, 2.916, 4.581], ["Si", 7.339, 2.904, 4.782], ["Ti", 1.969, 2.809, 4.933], ["Ti", 6.31, 7.428, 8.964], ["Si", 0.548, 7.207, 9.3], ["Si", 3.868, 6.944, 8.339], ["Ti", 0.102, 4.002, 11.126], ["Si", 5.585, 4.079, 11.183], ["Si", 2.742, 4.103, 11.259], ["Ti", 4.206, 6.341, 10.915], ["Si", 1.58, 6.234, 11.267], ["Si", 7.07, 6.246, 11.066]], "their_moments_muB": [-0.06, 0.0, 0.0, -0.06, 0.0, 0.0, 0.04, 0.0, 0.0, 0.04, 0.0, 0.0, 0.0, 0.02, -0.01, -0.01, 0.0, 0.2, 0.0, 0.0, 0.64, 0.0, 0.02, -0.01, 0.2, -0.01, 0.0, 0.64, 0.0, 0.0]}, "notes_on_the_results": {"doubts": ["An atom moved by 1.0 Å from the ideal cut, so this has partly rebuilt itself, and may no longer have the named faces or the crystal's packing.", "It has moments in r²SCAN, unlike the bulk in these runs. r²SCAN tends to overestimate a metal's moments, so they may be too large or spurious.", "The methods differ by over half on the largest moment, which is part of their spread.", "In PBEsol and RPBE the conductance changes by over half within 0.1 eV of the chemical potential, so a small error in the levels would move it much."]}, "run_times": ["r²SCAN relaxation of a bulk crystal, in VASP, 2 runs (6 atoms): 101 to 345 s each on 16 vCPUs (AMD EPYC).", "r²SCAN bands of a bulk crystal, in VASP (6 atoms): 865 s on 32 vCPUs (AMD EPYC).", "PBEsol relaxation of a bulk crystal, in VASP, 2 runs (6 atoms): 52 to 232 s each on 16 vCPUs (AMD EPYC).", "PBEsol bands of a bulk crystal, in VASP (6 atoms): 338 s on 32 vCPUs (Intel Xeon).", "RPBE relaxation of a bulk crystal, in VASP, 2 runs (6 atoms): 48 to 154 s each on 16 vCPUs (AMD EPYC).", "RPBE bands of a bulk crystal, in VASP (6 atoms): 447 s on 32 vCPUs (AMD EPYC).", "PBEsol relaxation of a wire, in VASP, which ended unfinished (30 atoms): 1,378 s on 32 vCPUs (AMD EPYC).", "PBEsol relaxation of a wire, in VASP, 2 runs (30 atoms): 166 to 1,041 s each on 32 vCPUs (AMD EPYC).", "r²SCAN relaxation of a wire, in VASP, 2 runs (30 atoms): 460 to 1,071 s each on 32 vCPUs (AMD EPYC).", "r²SCAN single point of a wire, in VASP, 5 runs (30 atoms): 447 to 1,690 s each on 32 vCPUs (AMD EPYC).", "r²SCAN relaxation of a wire, in VASP, which ended unfinished (30 atoms): 1,595 s on 32 vCPUs (AMD EPYC).", "r²SCAN bands of a wire, in VASP (30 atoms): 2,697 s on 32 vCPUs (Intel Xeon).", "r²SCAN single point of a bulk crystal, in VASP (6 atoms): 210 s on 16 vCPUs (Intel Xeon).", "PBEsol bands of a wire, in VASP (30 atoms): 1,828 s on 32 vCPUs (AMD EPYC).", "PBEsol single point of a wire, in VASP (30 atoms): 284 s on 32 vCPUs (AMD EPYC).", "PBEsol single point of a bulk crystal, in VASP (6 atoms): 217 s on 16 vCPUs (AMD EPYC).", "RPBE bands of a wire, in VASP (30 atoms): 1,650 s on 32 vCPUs (Intel Xeon).", "RPBE single point of a wire, in VASP (30 atoms): 408 s on 32 vCPUs (AMD EPYC).", "RPBE single point of a bulk crystal, in VASP (6 atoms): 117 s on 16 vCPUs (AMD EPYC)."]}